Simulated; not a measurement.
{"material": "amorphous Si₀.₉Sc₀.₁O₁.₉₅ on 4H-SiC", "family": "amorphous insulators on GaN and silicon carbide", "design": {"channel": "4H-SiC", "host": "Si", "guest": "Sc", "share": 0.1, "nitrogen": 0}, "what": "one cell of amorphous Si₀.₉Sc₀.₁O₁.₉₅", "formula": "Sc4O76Si35", "method": "Quenched from the melt with the learned potential PET-MAD, which also gave the vibrations, and relaxed with its cell in r²SCAN (our DFT code). The gap with vibrations is from one snapshot, so its difference from the gap at rest is noisy. A gap is at Γ. It passes over one filled level for every 20 anions, and up to as many empty ones that are spread over fewer than ten atoms. The optical permittivity is from r²SCAN in VASP.", "check_against_measurements": {"summary": "Barriers for holes were compared with 18 photoemission values from three groups, mostly of simple oxides on GaN. A change of insulator within one group's values was 0.63 eV off, against 1.03 eV for predicting no change, but among the metal oxides alone it was hardly better than predicting no change. Barriers for electrons failed the same check (1.6 eV off, no better than no change), and oxynitrides, the interface's own dipole and the other properties are unchecked.", "properties": {"barrier for holes": {"bar": "missed, with an error in a change of 0.63 eV, where 0.5 was allowed and predicting no change gives 1.03", "least_change_taken_as_resolved": "0.65 eV"}}, "failed": {"barrier for electrons": "an error in a change of 1.63 eV, against a bar of 0.50 and 1.60 for predicting no change"}}, "known_limit": "Against 12 measured cases on GaN and SiC, ten of this method's conduction edges were within about 0.8 eV, as often high as low. MgO's was about 3 eV too low, and that of an oxide of Al and Ti 1.5 eV too high. So a change in the barrier for electrons between insulators was no better than predicting none.", "caveats": ["By our own rule, a cell is partly crystallised if its cations' strongest Bragg peak is over half a perfect crystal's. Glassy ones have 0.15 to 0.4 of it, and some lie between.", "The hybrid's gaps of these glasses can miss those of real films by about 2 eV either way. Silica's is 9.9 eV against a measured 8.9 (Afanas'ev and Stesmans, 2000), and MgO's barriers on GaN are 2.3 eV for holes and 0.1 for electrons, against a measured 1.2 and 2.8 (Supardan and colleagues, 2019)."], "quench_ps": 13.8, "partly_crystallised": false, "density_g_cm3": 2.362, "optical_permittivity_zz": 2.296, "gap_ev": {"r2scan": 5.783, "hse06": 6.64, "dielectric_dependent_pbe0": 9.302, "dielectric_dependent_pbe0_with_vibrations": 9.036}, "cations": {"Sc": {"anions_around": 6.0, "median_bond_angstrom": 2.147}, "Si": {"anions_around": 4.029, "median_bond_angstrom": 1.623}}, "largest_force_left_ev_angstrom": 0.032, "structure_from_learned_potential": {"lattice_angstrom": [[11.887, 0.0, 0.0], [0.0, 11.887, 0.0], [0.0, 0.0, 11.887]], "sites_fractional": [["Si", 0.9651, 0.576, 0.5726], ["O", 0.481, 0.1801, 0.9771], ["O", 0.9046, 0.7465, 0.3365], ["O", 0.4654, 0.627, 0.562], ["O", 0.3226, 0.4675, 0.5261], ["O", 0.802, 0.8, 0.752], ["Si", 0.1473, 0.7602, 0.5207], ["Sc", 0.7065, 0.2774, 0.2137], ["O", 0.0088, 0.3053, 0.7007], ["Si", 0.7709, 0.2279, 0.4958], ["O", 0.3241, 0.5563, 0.9317], ["O", 0.0502, 0.2538, 0.4774], ["Si", 0.3512, 0.2158, 0.9849], ["Si", 0.4679, 0.8821, 0.7893], ["O", 0.385, 0.0977, 0.2894], ["O", 0.7398, 0.4035, 0.8998], ["O", 0.677, 0.6109, 0.8372], ["Si", 0.2549, 0.8551, 0.9182], ["O", 0.8468, 0.1697, 0.7541], ["O", 0.3473, 0.9773, 0.535], ["Si", 0.4666, 0.4353, 0.237], ["Si", 0.8736, 0.7479, 0.9797], ["O", 0.5606, 0.926, 0.2129], ["O", 0.0689, 0.8543, 0.2003], ["Si", 0.8004, 0.3148, 0.9856], ["Si", 0.2483, 0.6048, 0.8315], ["O", 0.9213, 0.6382, 0.9134], ["O", 0.7035, 0.2677, 0.3867], ["O", 0.9569, 0.8548, 0.953], ["O", 0.7588, 0.9399, 0.1387], ["O", 0.5376, 0.0557, 0.4734], ["O", 0.8048, 0.5661, 0.2618], ["O", 0.3066, 0.214, 0.1125], ["O", 0.4791, 0.3036, 0.466], ["Si", 0.2203, 0.9961, 0.5778], ["Si", 0.3352, 0.5889, 0.5793], ["O", 0.2032, 0.0318, 0.1555], ["O", 0.1116, 0.7989, 0.3977], ["O", 0.2922, 0.8642, 0.2602], ["Si", 0.3606, 0.3629, 0.4485], ["Si", 0.4063, 0.46, 0.981], ["O", 0.8567, 0.3248, 0.5384], ["Si", 0.2732, 0.1323, 0.2178], ["O", 0.7042, 0.214, 0.0091], ["O", 0.3007, 0.5776, 0.7108], ["O", 0.8424, 0.112, 0.4727], ["Si", 0.6065, 0.1412, 0.9423], ["Sc", 0.527, 0.1853, 0.3643], ["O", 0.0316, 0.461, 0.5458], ["O", 0.7296, 0.0019, 0.7017], ["Sc", 0.4353, 0.9011, 0.3261], ["Si", 0.5827, 0.6681, 0.3004], ["Si", 0.1774, 0.0833, 0.8234], ["Si", 0.6824, 0.745, 0.8043], ["O", 0.9177, 0.2844, 0.92], ["Si", 0.6632, 0.5121, 0.9278], ["O", 0.6305, 0.7317, 0.6732], ["O", 0.4959, 0.9865, 0.7026], ["Si", 0.9572, 0.2295, 0.802], ["Si", 0.8433, 0.9812, 0.4371], ["Si", 0.0163, 0.8764, 0.8326], ["O", 0.4143, 0.4701, 0.1154], ["Si", 0.0024, 0.6282, 0.8057], ["O", 0.1462, 0.9415, 0.8632], ["O", 0.6565, 0.1195, 0.2409], ["O", 0.0473, 0.6824, 0.5656], ["O", 0.0585, 0.1429, 0.836], ["O", 0.4768, 0.743, 0.324], ["O", 0.9551, 0.9563, 0.363], ["O", 0.5732, 0.8244, 0.8567], ["O", 0.8637, 0.7065, 0.1078], ["O", 0.6846, 0.6828, 0.3943], ["O", 0.3465, 0.344, 0.94], ["O", 0.6281, 0.1699, 0.8103], ["O", 0.1622, 0.8741, 0.5965], ["O", 0.5468, 0.5369, 0.2828], ["Si", 0.8157, 0.6483, 0.3734], ["O", 0.3708, 0.9162, 0.8813], ["O", 0.532, 0.4748, 0.9306], ["Si", 0.1973, 0.8969, 0.1723], ["O", 0.1182, 0.5614, 0.8337], ["O", 0.5446, 0.3229, 0.2264], ["O", 0.1778, 0.1923, 0.297], ["O", 0.7336, 0.9494, 0.3633], ["O", 0.2282, 0.8447, 0.0475], ["O", 0.9498, 0.9546, 0.7449], ["O", 0.8614, 0.5888, 0.4864], ["O", 0.2203, 0.0641, 0.6974], ["O", 0.4203, 0.7853, 0.7058], ["O", 0.6884, 0.2007, 0.602], ["O", 0.6501, 0.7068, 0.1808], ["O", 0.2702, 0.1356, 0.9049], ["O", 0.2671, 0.2681, 0.4798], ["Si", 0.1639, 0.1965, 0.4319], ["Si", 0.8307, 0.9136, 0.6836], ["O", 0.042, 0.7571, 0.7769], ["O", 0.8211, 0.3479, 0.1141], ["O", 0.5172, 0.849, 0.5224], ["O", 0.1586, 0.0694, 0.4835], ["Si", 0.7198, 0.1377, 0.7171], ["O", 0.9305, 0.5726, 0.705], ["Si", 0.5133, 0.7429, 0.611], ["Si", 0.6829, 0.9861, 0.2409], ["Si", 0.0064, 0.8371, 0.3211], ["Sc", 0.6376, 0.8749, 0.051], ["O", 0.7086, 0.5481, 0.0516], ["O", 0.6133, 0.0109, 0.9674], ["O", 0.2603, 0.6863, 0.5202], ["O", 0.8508, 0.9017, 0.5498], ["Si", 0.9886, 0.3336, 0.567], ["O", 0.7443, 0.7775, 0.9455], ["O", 0.2452, 0.7393, 0.8546], ["Si", 0.7597, 0.627, 0.1479], ["Si", 0.4816, 0.9764, 0.5649], ["O", 0.3594, 0.4093, 0.3182]]}, "structure_after_r2scan": {"lattice_angstrom": [[11.811, -0.19, -0.006], [-0.19, 12.028, 0.152], [-0.006, 0.152, 11.775]], "sites_fractional": [["Si", 0.9622, 0.5747, 0.577], ["O", 0.4844, 0.1882, 0.9714], ["O", 0.8997, 0.7465, 0.3398], ["O", 0.4606, 0.6319, 0.5645], ["O", 0.3248, 0.4668, 0.5258], ["O", 0.8043, 0.7978, 0.7507], ["Si", 0.1464, 0.7609, 0.5225], ["Sc", 0.7083, 0.2785, 0.2075], ["O", 0.0196, 0.3014, 0.6971], ["Si", 0.7772, 0.2235, 0.4907], ["O", 0.3276, 0.5547, 0.928], ["O", 0.056, 0.2635, 0.4709], ["Si", 0.3533, 0.2161, 0.9831], ["Si", 0.4692, 0.8826, 0.7898], ["O", 0.3871, 0.0973, 0.2927], ["O", 0.745, 0.4109, 0.8986], ["O", 0.674, 0.614, 0.8369], ["Si", 0.2561, 0.8536, 0.9198], ["O", 0.8534, 0.1646, 0.7502], ["O", 0.3454, 0.9883, 0.5348], ["Si", 0.4662, 0.4334, 0.2362], ["Si", 0.8718, 0.7466, 0.9815], ["O", 0.5603, 0.9245, 0.2099], ["O", 0.0669, 0.8511, 0.1989], ["Si", 0.8051, 0.3184, 0.9807], ["Si", 0.2453, 0.6056, 0.8335], ["O", 0.9158, 0.6377, 0.9182], ["O", 0.7085, 0.265, 0.3816], ["O", 0.9581, 0.8525, 0.9535], ["O", 0.7591, 0.9477, 0.1355], ["O", 0.5426, 0.0575, 0.4707], ["O", 0.797, 0.5656, 0.2673], ["O", 0.3122, 0.2113, 0.1127], ["O", 0.4837, 0.3063, 0.4682], ["Si", 0.2179, 0.9976, 0.5796], ["Si", 0.3295, 0.5883, 0.577], ["O", 0.204, 0.0296, 0.1601], ["O", 0.1073, 0.806, 0.4014], ["O", 0.2909, 0.8622, 0.2655], ["Si", 0.3639, 0.3618, 0.4528], ["Si", 0.4056, 0.4572, 0.978], ["O", 0.8613, 0.3209, 0.5371], ["Si", 0.2757, 0.1302, 0.2201], ["O", 0.7071, 0.2164, 0.0053], ["O", 0.2889, 0.5797, 0.7084], ["O", 0.8508, 0.1139, 0.4643], ["Si", 0.6072, 0.1427, 0.9401], ["Sc", 0.5278, 0.1894, 0.3644], ["O", 0.0308, 0.4654, 0.5469], ["O", 0.733, 0.9967, 0.7062], ["Sc", 0.4379, 0.8961, 0.3279], ["Si", 0.5782, 0.6668, 0.3022], ["Si", 0.178, 0.0812, 0.8257], ["Si", 0.6811, 0.7474, 0.8052], ["O", 0.9199, 0.2865, 0.9131], ["Si", 0.6637, 0.5121, 0.9273], ["O", 0.6264, 0.7415, 0.6725], ["O", 0.4992, 0.986, 0.7003], ["Si", 0.963, 0.2269, 0.8003], ["Si", 0.8448, 0.9842, 0.4317], ["Si", 0.0179, 0.8729, 0.8314], ["O", 0.4135, 0.4679, 0.1135], ["Si", 0.999, 0.627, 0.8112], ["O", 0.148, 0.9384, 0.864], ["O", 0.6524, 0.1218, 0.2345], ["O", 0.0441, 0.683, 0.5699], ["O", 0.0604, 0.1401, 0.8403], ["O", 0.4739, 0.7399, 0.3252], ["O", 0.9536, 0.9568, 0.3552], ["O", 0.5738, 0.8255, 0.8583], ["O", 0.8607, 0.7066, 0.1118], ["O", 0.6798, 0.6815, 0.3979], ["O", 0.3424, 0.3431, 0.9376], ["O", 0.6334, 0.1665, 0.8062], ["O", 0.1671, 0.8715, 0.5996], ["O", 0.5419, 0.5366, 0.2857], ["Si", 0.8103, 0.6468, 0.3781], ["O", 0.3729, 0.9163, 0.8811], ["O", 0.5329, 0.468, 0.9282], ["Si", 0.1976, 0.8956, 0.1751], ["O", 0.1136, 0.5622, 0.8433], ["O", 0.5471, 0.3267, 0.2252], ["O", 0.1825, 0.1905, 0.2985], ["O", 0.7312, 0.9552, 0.3608], ["O", 0.2311, 0.8465, 0.0507], ["O", 0.9559, 0.9522, 0.7409], ["O", 0.856, 0.5862, 0.4919], ["O", 0.2199, 0.0634, 0.6991], ["O", 0.4167, 0.7868, 0.7085], ["O", 0.6936, 0.1894, 0.5962], ["O", 0.6466, 0.7061, 0.1808], ["O", 0.2736, 0.1316, 0.9064], ["O", 0.2721, 0.2628, 0.4867], ["Si", 0.1653, 0.197, 0.4338], ["Si", 0.8335, 0.9129, 0.6822], ["O", 0.0416, 0.7551, 0.7791], ["O", 0.8273, 0.3503, 0.1098], ["O", 0.5056, 0.8532, 0.519], ["O", 0.15, 0.0712, 0.4889], ["Si", 0.725, 0.1309, 0.7154], ["O", 0.9279, 0.568, 0.7109], ["Si", 0.5073, 0.7478, 0.6115], ["Si", 0.6813, 0.9914, 0.2364], ["Si", 0.0027, 0.8381, 0.3208], ["Sc", 0.6382, 0.8765, 0.0495], ["O", 0.703, 0.547, 0.0548], ["O", 0.6058, 0.0137, 0.9691], ["O", 0.2557, 0.6843, 0.5146], ["O", 0.85, 0.9055, 0.5469], ["Si", 0.9942, 0.3354, 0.5641], ["O", 0.7431, 0.7778, 0.9465], ["O", 0.2455, 0.7377, 0.8609], ["Si", 0.7538, 0.6263, 0.1507], ["Si", 0.4798, 0.9805, 0.5625], ["O", 0.3586, 0.4024, 0.3186]]}, "run_times": ["r²SCAN and HSE06 on the channel's crystal in our DFT code (8 atoms): 8 s on 16 vCPUs (Intel Xeon).", "melt, quench and vibrations of the glass with PET-MAD, 6 runs (115 atoms): 929 to 3,135 s each on 4 vCPUs (AMD EPYC, Intel Xeon).", "r²SCAN relaxation of the glass in our DFT code, 6 runs (115 atoms): 183 to 496 s each on 16 vCPUs (AMD EPYC, Intel Xeon).", "levels of the glass in our DFT code, once with HSE06 and twice with dielectric-dependent PBE0, 6 runs (115 atoms): 244 to 432 s each on 16 vCPUs (AMD EPYC, Intel Xeon).", "melt and quench of the insulator on the channel with PET-MAD, 10 runs (289 atoms): 1,184 to 4,136 s each on 16 vCPUs (AMD EPYC, Intel Xeon).", "r²SCAN relaxation of the stack in our DFT code, 10 runs (385 atoms): 173 to 745 s each on 16 vCPUs (AMD EPYC, Intel Xeon)."]}